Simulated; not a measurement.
{"formula": "C14H12Ag2N8S2", "space_group": "Aea2", "property": "point defect", "of": {"defect": "C vacancy", "site": ["C", "8b", 0.0303, 0.2167, 0.3424]}, "method": {"name": "r²SCAN+rVV10 supercell at one k-point, searched from several starting structures in PBEsol, corrected for its size, and set against HSE06's band edges", "program": "VASP 6.6.1, with our DFT code for the band edges and the permittivity, our DFT code for the search for higher spins, and pydefect 0.10.1 for the correction"}, "notes": ["The remaining notes are on the crystal's structure and ground state.", "r²SCAN+rVV10 puts Cu's and Ag's filled d levels too high, so such a compound's gap is typically 0.6 to 1.1 eV too narrow, and can close."], "caution": "Some of these results are doubtful; see the notes after them.", "values": {"host_band_gap_eV": 2.56, "stable_charges": null, "transition_levels": [{"charges": "+1/0", "above_valence_band_eV": null, "below_conduction_band_eV": null}], "formation_energy_with_fermi_level_at_valence_band_top_eV": {"+1": null, "0": 1.55}, "formation_energy_with_fermi_level_in_mid_gap_eV": 1.55, "growth_for_these_energies": {"chemical_potentials_from_elements_at_0_K_eV": {"C": 0.0}, "in_equilibrium_with": ["the phases into which the crystal would decompose, in its place", "elemental C", "solid C₃H₆N₆"]}, "unpaired_electrons": {"+1": 1, "0": 2}}, "structure": {"cell": {"a": 12.312, "b": 21.128, "c": 6.595}, "sites": [["Ag", "8b", 0.2194, 0.2375, -0.0183], ["C", "8b", 0.0303, 0.2167, 0.3424], ["C", "8b", 0.0992, 0.4238, 0.6109], ["C", "8b", 0.1241, 0.3623, 0.553], ["C", "8b", 0.1347, 0.496, 0.1491], ["C", "8b", 0.1598, 0.059, 0.7381], ["C", "8b", 0.1953, 0.3853, 0.078], ["C", "8b", 0.2208, 0.4485, 0.1238], ["N", "8b", 0.0396, 0.4782, 0.0889], ["N", "8b", 0.0504, 0.2548, 0.8632], ["N", "8b", 0.1759, 0.4669, 0.6461], ["N", "8b", 0.2277, 0.3428, 0.5415], ["H", "8b", 0.0153, 0.4383, 0.631], ["H", "8b", 0.0614, 0.3282, 0.5173], ["H", "8b", 0.1096, 0.0952, 0.6666], ["H", "8b", 0.1115, 0.3696, 0.0712], ["H", "8b", 0.1421, 0.059, 0.9008], ["H", "8b", 0.2457, 0.0695, 0.7204], ["S", "8b", 0.1403, 0.1741, 0.3028]], "relaxed_in": "r²SCAN+rVV10", "starting_structure": "a measured one from the Crystallography Open Database"}, "ground_state": {"method": "r²SCAN+rVV10", "program": "our DFT code", "energy_above_hull_meV_per_atom": 279, "magnetic_order": "none"}, "notes_on_the_results": {"notes": ["Charges from +2 to −2 were calculated, in a supercell of 152 atoms whose images lie 11.1 Å apart. There, at one mean-value k-point, away from Γ, VASP relaxed twelve defect structures with PBEsol, and then, with r²SCAN+rVV10, the best at each charge that the defect held. A relaxation stops, often at its first step in the second functional, once it is predicted to gain under 4 meV more in the first or 8 meV in the second, and that gain is counted. One that runs out of steps may have up to 50 meV left. The size correction (after Kumagai and Oba) uses a static permittivity taken as 4.1 to 5.2 by axis. In our DFT code's perturbation theory with r²SCAN a polar vibration is too near zero in frequency to fix the permittivity, and that vibration is taken as real and very soft. Of the seven sites that C has, only three were calculated.", "Aligned by the mean electrostatic potential, HSE06's valence-band top lies 0.50 eV below r²SCAN+rVV10's, and its conduction-band bottom 0.42 eV above r²SCAN+rVV10's, whose gap is 1.63 eV with the supercell's settings. Unless it is said below, a deep level stays put while those edges move, so its depth changes by that edge's shift.", "At a charge of 0, with two unpaired electrons and 60% of the atoms' spin on one N, its nearest N (at first 1.17 Å away) moves about 0.4 Å inwards, and one N and one S have formed a bond of 1.57 Å. At a charge of +1, with one unpaired electron and 58% of the atoms' spin on one N, its nearest N (at first 1.17 Å away) moves about 0.45 Å inwards, and one N and one S have formed a bond of 1.52 Å.", "By these energies the crystal can't form from H₂ and N₂ at 1000 K and 1 bar (−0.71 eV for H and −1.03 eV for N), so, of the growths that its competing phases allow, the one that needs the least of those gases is taken, whether or not it is the best. These energies put the crystal 279 meV per atom above its competing phases of other formulas, so it is taken as level with them, which narrows the chemical potentials' range or fixes them.", "Where a closed shell's last filled and first empty orbitals lay close in energy and were at least partly localised, our DFT code relaxed it in r²SCAN+rVV10 both without spin and as a triplet. For the charge of +2, where they lay 0.16 eV apart, the triplet puts a hole into the valence band, and so isn't counted as a state of the defect; its total energy is no higher or lower than the closed shell's. With the true, wider gap the defect might hold such a triplet, so the spin at +2 is unsure in r²SCAN+rVV10. No state with opposed spins and no net moment was sought.", "The following capture's numbers are only for information, and aren't settled, since the energy of one of its two charges isn't. At a charge of +1 the defect can capture an electron from the conduction-band bottom, which frees 1.97 eV. The atoms then move, by 4.9 amu^½ Å in mass-weighted distance, and give 0.34 eV to phonons, so the emission peaks at 1.63 eV. Of that relaxation, 0.12 eV is the correction for the cell's size, mostly for the ions' polarisation beyond it. The motion and its forces are only those within the cell. By the forces that set off that motion, the phonons' mean energy is 63 meV. That makes the band 0.35 eV wide at half its height in the cold, and 0.38 eV at 300 K. The classical barrier to capture and the Huang–Rhys factor are too sensitive to the small forces that were left on the initial structure to be given. Any error in HSE06's gap passes into these energies. Stiff modes rule the phonons' mean energy, and far softer ones the atoms' motion, so a Huang–Rhys factor made from that energy couldn't be trusted. The electron is taken from its band's edge, though by this method it first traps itself in this crystal, by perhaps 0.23 eV, which would lower the zero-phonon line by as much. In our tests in GaN, this method's emission peaks were 0.15 to 0.9 eV too low.", "It didn't settle on every site, so a lower one may have been missed.", "This method gives each carrier all of its band edge's move from r²SCAN to HSE06, or none of it, though a carrier may really take a part. Carriers that several atoms near the defect share are given none, which may leave the calculated state too low at a charge of +2 and +1. So the energy at a charge of +2 or +1 turns on that, and isn't settled. That leaves the list of stable charges and the level (+1/0) unsettled.", "These numbers aren't settled, and are only for information. The charges that came out stable are +1 and 0. With the Fermi level at the valence-band top, the formation energy came out at 1.63 eV at a charge of +2 and 0.97 eV at +1. Counted from the valence-band top, the runs put the level (+1/0) at 0.58 eV.", "No growth is in equilibrium with so unstable a crystal. Its own atoms' chemical potentials are on average 0.28 eV higher than those that are used, and one element's may be many times that, which would shift the formation energies, but not the levels.", "Each charge's spin was chosen at a k-point that splits degenerate levels, and in PBEsol unless another came close there or a triplet was run as above, so a higher one may be the true one. HSE06 often makes so wide a gap too narrow, by a few tenths of an eV or, in the widest, by over 2 eV, so levels may lie further from one edge or both than is given, and one just inside the true gap may be missed. The edges' error also passes into the formation energies of charged states, and of those with a shallow or localised carrier.", "The remaining notes are on the crystal's structure and ground state.", "Its volume ends 8% smaller and its cell's c ends 6% shorter than in the measured structure from which it began."], "on_the_method": {"known_error": "This sort of defect wasn't checked systematically, but donors' levels deeper than 0.1 eV were 0.4 eV from measured ones on average, and anion vacancies' 0.6 eV; formation energies were 0.5 eV off for Schottky and Frenkel pairs, nearly all in halides, and a like calculation of neutral oxygen vacancies was 0.8 eV off."}}, "run_times": {"this_property": ["Our DFT code, r²SCAN single point, 2 runs (76 atoms): 12 s (12 k-points) and 24 s (48 k-points) on 16 vCPUs (AMD EPYC).", "Our DFT code, r²SCAN single point with band energies, 3 runs (76 atoms): from 19 s (12 k-points, bands at 9 k-points) to 30 s (12 k-points, bands at 35 k-points) on 16 vCPUs, summing to 78 s.", "Our DFT code, HSE06 single point (76 atoms, 12 k-points): 3.8 min on 32 vCPUs (Intel Xeon).", "Our DFT code, r²SCAN DFPT Γ-point phonons, permittivity and Born charges with their ground state (76 atoms, 24 k-points, further k-points of its own for the field's response): 14 min on 16 vCPUs (Intel Xeon).", "pydefect, finite-size charge corrections, 12 runs: 2 to 4 s each on 4 vCPUs (AMD EPYC), summing to 42 s.", "Our DFT code, r²SCAN+rVV10 relaxation of a supercell's atoms, to compare its spins, 2 runs (151 atoms, 1 k-point): 4.2 min (4 steps) and 17 min (spin-polarised, 7 steps) on 4 vCPUs (Intel Xeon).", "Its runs, timed or not, include those on the perfect crystal, and any on an element, but not those behind its hull of competing phases."]}}